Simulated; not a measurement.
{"formula": "ScUSe4", "space_group": "P2/m", "property": "magnetic ground state among collinear orders", "method": {"name": "r²SCAN+rVV10", "program": "dft", "known_error": "On compounds of Ce, Yb and the actinides in our tests, it told rightly whether a magnet has a net moment or is an antiferromagnet in 29 of 41, and gave moments to 30 of 43 that have no magnetic order. Its competing phases and elements may have used any of our builds. Put on one zero, their energies agreed within 0.13 meV per atom in nine of ten, but about one magnetic run in fifty ended in another state."}, "notes": ["The moments are spins alone, and a site's is that within a sphere whose radius is about 0.4 of its atom's shortest bond.", "A label such as Se2 counts that element's sites, in the structure's order.", "The values with spin–orbit coupling rest on a further run, with no atom moved and the spins started along c. All the others leave it out. A small change in an actinide's spin doesn't show that the coupling matters little.", "A partly filled 5f shell has several states in r²SCAN, and a calculation can end in one that is up to 0.1 eV per atom above the lowest, with another gap and another ranking of the magnetic orders.", "The moments on uranium are the spins alone, without the orbital moment, which opposes the spin and is usually as large or larger. The real moments on uranium, and their order, may be quite different, or they may vanish.", "r²SCAN puts the filled 5f levels of uranium too high and the empty ones too low, so the real gap may be much wider than r²SCAN's."], "caution": "Some of these results are doubtful; see the notes after them.", "structure": {"cell": {"a": 6.135, "b": 4.018, "c": 6.746, "beta": 89.81}, "sites": [["Sc", "1a", 0, 0, 0], ["U", "1f", 0, 0.5, 0.5], ["Se", "2m", 0.2501, 0, 0.3294], ["Se", "2n", 0.2417, 0.5, 0.8353]], "relaxed_in": "r²SCAN+rVV10", "starting_structure": "a calculated one from the Alexandria database"}, "values": {"magnetic_order": "antiferromagnetic", "kind_of_order_is_decided_in_this_method": true, "net_moment_μB_per_formula_unit": 0.0, "site_moments_μB": {"U": [1.37, -1.37], "Se2": [0.06, -0.06]}, "with_spin_orbit": {"sizes_of_spin_moments_μB": {"U": 1.24}}, "without_it_on_the_same_k_points": {"sizes_of_spin_moments_μB": {"U": 1.37}}, "list_of_orders": [{"order": "the ground state's order (spins opposed in all of the U–U pairs at 4.02 Å, all at 6.14 Å and none at 6.75 Å)", "energy_meV_per_magnetic_atom": -18.7}, {"order": "spins opposed in all of the U–U pairs at 4.02 Å, none at 6.14 Å and none at 6.75 Å", "energy_meV_per_magnetic_atom": -17.4}, {"order": "spins opposed in all of the U–U pairs at 4.02 Å, none at 6.14 Å and all at 6.75 Å", "energy_meV_per_magnetic_atom": -11.5}, {"order": "spins opposed in all of the U–U pairs at 4.02 Å, all at 6.14 Å and all at 6.75 Å", "energy_meV_per_magnetic_atom": -9.0}, {"order": "parallel spins", "energy_meV_per_magnetic_atom": 0}]}, "ground_state": {"method": "r²SCAN+rVV10", "program": "dft", "energy_above_hull_meV_per_atom": 56}, "notes_on_the_results": {"notes": ["By their coarse meshes of k-points, the list's energies can be several meV off.", "Spins are opposed in all of the U–U pairs at 4.02 Å. The spins form alternating (110) layers, 3.4 Å apart.", "This is the lowest state found from 13 collinear starts. The list's distances and energies, per U, are from rougher runs with fewer k-points, on the structure relaxed from parallel spins. With the two compared states relaxed and with the full k-points, this state lies 18.8 meV per U below parallel spins. The list leaves out further states, from −6.1 up."]}}